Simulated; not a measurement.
{"series": "Guests in place of Si at 0.0 and 3.2 Å in Mo₃Si(110)", "what_changes": "the guest", "about": "These values are gathered from the members' own records, and the series may have further members that aren't given here. A pair of members is compared in the methods that have both. The methods disagree on it if two put it in opposite orders, each by more than any stated margin, and it's otherwise too close to tell if one is within that margin. Signs are counted likewise. A percentage is null where the mean size is within the margin. Agreement between methods doesn't show that they're right.", "quantities": [{"quantity": "the formation energy at the inner site, in eV", "methods_and_checks": ["Plane-wave PAW DFT in VASP 6.6.1, with its usual datasets at 450 eV. rev-vdW-DF2 made the structures, from the proposals of the learned potential PET-MAD. RPBE, BEEF-vdW and r²SCAN+rVV10 are single points on those, with all lengths scaled to each one's own lattice. The face is an ideal one, in a small cell with no other defect, and energies are electronic unless they say otherwise. The outer site is that element's outermost, and the inner one the deepest that was calculated on the same sublattice, each with its depth under the face's outermost atoms. B, C, N, O, P, S, the halogens, Ga, As, In and Sb are counted from their hydrides less H2, H from H2, Mn from its free atom, and the rest from their solids. Our check against measurements, mostly quoted ones, had only lone atoms in pure metals, with no halogen and only two on a lattice site. It added the interstitials' zero-point energies. For the deepest H's energy against the enthalpy of solution in the bulk, in 14 cases (H), rev-vdW-DF2 was off by a mean 0.11 eV (24% of their mean size), and by 21% in the changes between them, which met our mark. The first figure is 42% in RPBE, 52% in BEEF-vdW and 23% in r²SCAN+rVV10. For the face's state against the deepest, beside the enthalpy of segregation, in 15 cases (C, S, Si and H), rev-vdW-DF2 was off by a mean 0.29 eV (23% of their mean size), and by 56% in the changes between them, which missed our mark. The first figure is 25% in RPBE, 25% in BEEF-vdW and 30% in r²SCAN+rVV10. Those on a lattice site were off by 0.70 eV (50%) and 0.75 eV (79%), against measurements that we had marked beforehand as weak."], "members": [{"member": "C", "note": "At 3.2 Å the guest lies 1.2 Å off the site, beside or over the vacancy, rather than in it.", "rev-vdW-DF2": 4.74, "RPBE": 5.16, "BEEF-vdW": 5.02, "r²SCAN+rVV10": 5.27}, {"member": "O", "note": "At 0.0 Å the guest lies 0.8 Å off the site, beside or over the vacancy, rather than in it. At 3.2 Å the guest lies 1.1 Å off the site, beside or over the vacancy, rather than in it.", "rev-vdW-DF2": 3.78, "RPBE": 4.32, "BEEF-vdW": 4.14, "r²SCAN+rVV10": 4.12}, {"member": "F", "note": "At 0.0 Å the guest lies 1.7 Å off the site, beside or over the vacancy, rather than in it.", "rev-vdW-DF2": 4.76, "RPBE": 5.2, "BEEF-vdW": 4.95, "r²SCAN+rVV10": 4.97}, {"member": "Al"}, {"member": "P", "BEEF-vdW": 0.4}, {"member": "S", "rev-vdW-DF2": 2.06, "RPBE": 2.81, "BEEF-vdW": 2.45, "r²SCAN+rVV10": 2.45}, {"member": "Cl", "note": "At 0.0 Å the guest lies 1.7 Å off the site, beside or over the vacancy, rather than in it.", "rev-vdW-DF2": 5.0, "RPBE": 5.74, "BEEF-vdW": 5.47, "r²SCAN+rVV10": 5.54}, {"member": "Ti"}, {"member": "Ni", "rev-vdW-DF2": 1.02, "RPBE": 1.06, "BEEF-vdW": 1.12, "r²SCAN+rVV10": 1.24}, {"member": "Cu", "rev-vdW-DF2": 1.38, "RPBE": 1.43, "BEEF-vdW": 1.49, "r²SCAN+rVV10": 1.51}, {"member": "Zn", "rev-vdW-DF2": 1.08, "RPBE": 1.16, "BEEF-vdW": 1.18, "r²SCAN+rVV10": 1.12}, {"member": "Ga"}, {"member": "Ge"}, {"member": "As", "RPBE": 0.8}, {"member": "Br", "note": "At 0.0 Å the guest lies 1.6 Å off the site, beside or over the vacancy, rather than in it.", "rev-vdW-DF2": 5.03, "RPBE": 5.79, "BEEF-vdW": 5.48, "r²SCAN+rVV10": 5.67}, {"member": "Zr", "rev-vdW-DF2": 2.16, "RPBE": 2.22, "BEEF-vdW": 2.23, "r²SCAN+rVV10": 2.41}, {"member": "Nb", "rev-vdW-DF2": 1.91, "RPBE": 1.89, "BEEF-vdW": 1.95, "r²SCAN+rVV10": 2.09}, {"member": "Mo", "rev-vdW-DF2": 2.09, "RPBE": 2.07, "BEEF-vdW": 2.14, "r²SCAN+rVV10": 2.34}, {"member": "Ru", "rev-vdW-DF2": 1.69, "RPBE": 1.69, "BEEF-vdW": 1.76, "r²SCAN+rVV10": 1.91}, {"member": "Rh", "rev-vdW-DF2": 1.15, "RPBE": 1.18, "BEEF-vdW": 1.27, "r²SCAN+rVV10": 1.35}, {"member": "Pd", "rev-vdW-DF2": 1.29, "RPBE": 1.38, "BEEF-vdW": 1.51, "r²SCAN+rVV10": 1.51}, {"member": "Ag", "rev-vdW-DF2": 2.47, "RPBE": 2.64, "BEEF-vdW": 2.78, "r²SCAN+rVV10": 2.73}, {"member": "In", "rev-vdW-DF2": -0.07, "r²SCAN+rVV10": -0.01}, {"member": "Sn", "rev-vdW-DF2": 1.69, "RPBE": 1.83, "BEEF-vdW": 1.81, "r²SCAN+rVV10": 1.74}, {"member": "Sb"}, {"member": "I", "rev-vdW-DF2": 4.61, "RPBE": 5.36, "BEEF-vdW": 4.94, "r²SCAN+rVV10": 5.07}, {"member": "Hf", "rev-vdW-DF2": 1.76, "RPBE": 1.85, "BEEF-vdW": 1.85, "r²SCAN+rVV10": 1.94}, {"member": "Ta", "rev-vdW-DF2": 1.68, "RPBE": 1.67, "BEEF-vdW": 1.71, "r²SCAN+rVV10": 1.84}, {"member": "W", "rev-vdW-DF2": 2.06, "RPBE": 2.04, "BEEF-vdW": 2.11, "r²SCAN+rVV10": 2.31}, {"member": "Ir"}, {"member": "Pt"}]}, {"quantity": "the energy at the outer site over that at the inner, in eV", "methods_and_checks": ["Plane-wave PAW DFT in VASP 6.6.1, with its usual datasets at 450 eV. rev-vdW-DF2 made the structures, from the proposals of the learned potential PET-MAD. RPBE, BEEF-vdW and r²SCAN+rVV10 are single points on those, with all lengths scaled to each one's own lattice. The face is an ideal one, in a small cell with no other defect, and energies are electronic unless they say otherwise. The outer site is that element's outermost, and the inner one the deepest that was calculated on the same sublattice, each with its depth under the face's outermost atoms. B, C, N, O, P, S, the halogens, Ga, As, In and Sb are counted from their hydrides less H2, H from H2, Mn from its free atom, and the rest from their solids. Our check against measurements, mostly quoted ones, had only lone atoms in pure metals, with no halogen and only two on a lattice site. It added the interstitials' zero-point energies. For the deepest H's energy against the enthalpy of solution in the bulk, in 14 cases (H), rev-vdW-DF2 was off by a mean 0.11 eV (24% of their mean size), and by 21% in the changes between them, which met our mark. The first figure is 42% in RPBE, 52% in BEEF-vdW and 23% in r²SCAN+rVV10. For the face's state against the deepest, beside the enthalpy of segregation, in 15 cases (C, S, Si and H), rev-vdW-DF2 was off by a mean 0.29 eV (23% of their mean size), and by 56% in the changes between them, which missed our mark. The first figure is 25% in RPBE, 25% in BEEF-vdW and 30% in r²SCAN+rVV10. Those on a lattice site were off by 0.70 eV (50%) and 0.75 eV (79%), against measurements that we had marked beforehand as weak."], "members": [{"member": "C", "note": "At 3.2 Å the guest lies 1.2 Å off the site, beside or over the vacancy, rather than in it.", "rev-vdW-DF2": -1.68, "RPBE": -1.74, "BEEF-vdW": -1.84, "r²SCAN+rVV10": -1.92}, {"member": "O", "note": "At 0.0 Å the guest lies 0.8 Å off the site, beside or over the vacancy, rather than in it. At 3.2 Å the guest lies 1.1 Å off the site, beside or over the vacancy, rather than in it.", "rev-vdW-DF2": -2.43, "RPBE": -2.53, "BEEF-vdW": -2.65, "r²SCAN+rVV10": -2.6}, {"member": "F", "note": "At 0.0 Å the guest lies 1.7 Å off the site, beside or over the vacancy, rather than in it.", "rev-vdW-DF2": -3.56, "RPBE": -3.79, "BEEF-vdW": -3.77, "r²SCAN+rVV10": -3.73}, {"member": "Al", "rev-vdW-DF2": 0.3, "RPBE": 0.39, "BEEF-vdW": 0.35, "r²SCAN+rVV10": 0.39}, {"member": "P", "rev-vdW-DF2": -1.33, "RPBE": -1.44, "BEEF-vdW": -1.43, "r²SCAN+rVV10": -1.48}, {"member": "S", "rev-vdW-DF2": -3.13, "RPBE": -3.31, "BEEF-vdW": -3.32, "r²SCAN+rVV10": -3.43}, {"member": "Cl", "note": "At 0.0 Å the guest lies 1.7 Å off the site, beside or over the vacancy, rather than in it.", "rev-vdW-DF2": -4.51, "RPBE": -4.85, "BEEF-vdW": -4.87, "r²SCAN+rVV10": -4.94}, {"member": "Ti", "rev-vdW-DF2": 0.5, "RPBE": 0.49}, {"member": "Ni", "rev-vdW-DF2": 0.84, "r²SCAN+rVV10": 0.95}, {"member": "Cu", "BEEF-vdW": 0.17, "r²SCAN+rVV10": 0.51}, {"member": "Zn", "rev-vdW-DF2": -0.01, "RPBE": -0.08, "BEEF-vdW": -0.17, "r²SCAN+rVV10": 0.13}, {"member": "Ga", "rev-vdW-DF2": -0.17, "RPBE": -0.2, "r²SCAN+rVV10": -0.07}, {"member": "Ge", "rev-vdW-DF2": -0.69, "RPBE": -0.7, "BEEF-vdW": -0.76, "r²SCAN+rVV10": -0.65}, {"member": "As", "rev-vdW-DF2": -1.74, "RPBE": -1.82, "BEEF-vdW": -1.84, "r²SCAN+rVV10": -1.87}, {"member": "Br", "note": "At 0.0 Å the guest lies 1.6 Å off the site, beside or over the vacancy, rather than in it.", "rev-vdW-DF2": -4.84, "RPBE": -5.14, "BEEF-vdW": -5.16, "r²SCAN+rVV10": -5.36}, {"member": "Zr", "rev-vdW-DF2": -0.82, "RPBE": -0.83, "BEEF-vdW": -0.87, "r²SCAN+rVV10": -0.91}, {"member": "Nb"}, {"member": "Mo", "rev-vdW-DF2": 0.58, "RPBE": 0.53, "r²SCAN+rVV10": 0.6}, {"member": "Ru", "rev-vdW-DF2": 0.65, "RPBE": 0.5, "BEEF-vdW": 0.41}, {"member": "Rh", "RPBE": 0.29, "BEEF-vdW": 0.18, "r²SCAN+rVV10": 0.49}, {"member": "Pd", "rev-vdW-DF2": 0.06, "BEEF-vdW": -0.32, "r²SCAN+rVV10": 0.07}, {"member": "Ag", "rev-vdW-DF2": -0.73, "RPBE": -1.01, "r²SCAN+rVV10": -0.73}, {"member": "In", "rev-vdW-DF2": -1.3, "RPBE": -1.37, "BEEF-vdW": -1.46, "r²SCAN+rVV10": -1.26}, {"member": "Sn", "rev-vdW-DF2": -1.58, "RPBE": -1.58, "BEEF-vdW": -1.66, "r²SCAN+rVV10": -1.56}, {"member": "Sb", "rev-vdW-DF2": -2.34, "RPBE": -2.33, "BEEF-vdW": -2.36, "r²SCAN+rVV10": -2.41}, {"member": "I", "rev-vdW-DF2": -4.91, "RPBE": -4.97, "BEEF-vdW": -5.02, "r²SCAN+rVV10": -5.23}, {"member": "Hf", "rev-vdW-DF2": -0.3, "RPBE": -0.32, "BEEF-vdW": -0.33, "r²SCAN+rVV10": -0.23}, {"member": "Ta", "rev-vdW-DF2": 0.65, "RPBE": 0.65, "r²SCAN+rVV10": 0.73}, {"member": "W", "BEEF-vdW": 0.95, "r²SCAN+rVV10": 1.09}, {"member": "Ir", "RPBE": 0.73, "BEEF-vdW": 0.62, "r²SCAN+rVV10": 0.93}, {"member": "Pt", "RPBE": 0.27, "BEEF-vdW": 0.12, "r²SCAN+rVV10": 0.51}]}]}